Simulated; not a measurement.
{"formula": "LaGd3O4Br4", "space_group": "Amm2", "property": "relaxed structure and formation energy", "method": {"name": "r²SCAN+rVV10", "program": "dft", "known_error": "On layered crystals in our tests, it missed measured formation enthalpies by 0.08 eV per atom and volumes by 1.9% on average. Its competing phases and elements may have used any of our builds. Put on one zero, their energies agreed within 0.13 meV per atom in nine of ten, but about one magnetic run in fifty ended in another state."}, "notes": ["The hull is built from a list of measured and predicted phases of these elements, in the same method. Most of those were relaxed by a learned potential and then loosely by DFT, which in a few left the potential's cell as it was.", "A label such as Gd1 counts that element's sites, in the structure's order.", "Our list of phases has no other structure of this formula, so none was compared.", "Its gap is called direct or indirect in the zone of the magnetic cell, which is twice as large as the crystal's primitive cell and folds its bands.", "The gap in r²SCAN+rVV10 is typically 20 to 30% too narrow, by our tests.", "r²SCAN+rVV10 can choose the wrong magnetic order, or give one to a crystal that really has none."], "caution": "Some of these results are doubtful; see the notes after them.", "structure": {"cell": {"a": 3.943, "b": 7.895, "c": 15.816}, "sites": [["La", "2a", 0, 0, 0], ["Gd", "2a", 0, 0, 0.4882], ["Gd", "4e", 0.5, 0.2488, 0.846], ["O", "2b", 0.5, 0, 0.416], ["O", "2b", 0.5, 0, 0.919], ["O", "4d", 0, 0.2468, 0.4174], ["Br", "2a", 0, 0, 0.2432], ["Br", "2a", 0, 0, 0.7488], ["Br", "4e", 0.5, 0.2356, 0.5927]], "relaxed_in": "r²SCAN+rVV10", "before_relaxation": {"source": "a calculated one from the Materials Project", "space_group": "Amm2", "cell": {"a": 3.951, "b": 7.907, "c": 17.01}, "sites": [["La", "2a", 0, 0, 0], ["Gd", "2a", 0, 0, 0.4915], ["Gd", "4e", 0.5, 0.2497, 0.8564], ["O", "2b", 0.5, 0, 0.4235], ["O", "2b", 0.5, 0, 0.9246], ["O", "4d", 0, 0.247, 0.424], ["Br", "2a", 0, 0, 0.2583], ["Br", "2a", 0, 0, 0.761], ["Br", "4e", 0.5, 0.2384, 0.5922]]}}, "values": {"formation_energy_eV_per_atom": -3.237, "energy_above_hull_meV_per_atom": 8, "cohesive_energy_eV_per_atom": 6.11, "band_gap_eV": 4.24, "gap_is_direct": true, "least_direct_gap_eV": 4.24, "density_g_per_cm3": 6.71, "volume_Å3_per_atom": 20.52, "magnetic_order": "antiferromagnetic", "kind_of_order_is_decided_in_this_method": false, "net_moment_μB_per_formula_unit": 0.0, "dimensions_of_bonding": 2, "is_polar": true, "nearest_neighbours_Å": {"Gd–O": 2.25, "La–O": 2.35, "Gd–Br": 3.17}, "neighbours": {"La": "4 O (2 at 2.35 and 2 at 2.39 Å), 5 Br (4 at 3.22 and 1 at 3.85 Å) and 4 Gd at 3.70 Å [1 more Br at 3.97 Å]", "Gd1": "4 O (2 at 2.25 and 2 at 2.28 Å) and 4 Br at 3.17 Å [1 more Br at 3.87 Å]", "Gd2": "4 O (3 at 2.27 and 1 at 2.28 Å), 6 Br (4 at 3.18 to 3.23 and 2 at 3.90 to 4.01 Å), 6 Gd at 3.59 to 3.97 Å and 2 La at 3.70 Å", "O1": "4 Gd (2 at 2.27 and 2 at 2.28 Å)", "O2": "2 Gd at 2.28 Å and 2 La at 2.35 Å", "O3": "3 Gd (1 at 2.25 and 2 at 2.27 Å) and 1 La at 2.39 Å", "Br1": "4 Gd at 3.23 Å and 1 La at 3.85 Å", "Br2": "4 Gd at 3.18 Å", "Br3": "4 Gd (2 at 3.17, 1 at 3.90 and 1 at 4.01 Å) and 2 La at 3.22 Å"}, "shortest_distances_of_other_pairs_Å": {"La–La": 3.94}, "lowest_mixture_of_other_formulas": [{"formula": "GdOBr", "space_group": "P4/nmm", "share_of_atoms": 0.75, "formation_energy_eV_per_atom": -3.216, "structure_is_from": "the Materials Project"}, {"formula": "LaOBr", "space_group": "P4/nmm", "share_of_atoms": 0.25, "formation_energy_eV_per_atom": -3.334, "structure_is_from": "the Materials Project"}], "energy_above_that_mixture_meV_per_atom": 8}, "notes_on_the_results": {"notes": ["DFT reaches this structure both by itself and after a learned potential has taken the relaxation's first steps. No distortion of lower symmetry was looked for, except any that an order of spins or orbitals brings, so the crystal may be unstable against one.", "Through its 4 O and 5 Br, La shares faces with 2 La and 6 Gd, edges with 4 Gd, and corners with 4 Gd. Through its 4 O and 4 Br, Gd1 shares faces with 2 La and 6 Gd, and corners with 4 La and 4 Gd. Through its 4 O and 6 Br, Gd2 shares faces with 2 La and 6 Gd, edges with 2 La, and corners with 8 Gd.", "The strongest bonds, judged by their lengths, form layers, and the shortest contact between those is Br–Br at 3.67 Å.", "The formation energy is relative to double hcp La, ferromagnetic hcp Gd, O₂ molecules and solid Br₂.", "The magnetic order is undecided, since the lowest states are too close to rank with confidence.", "The gap depends on the order: in r²SCAN+rVV10 and on the same k-points, another state, with a net moment of 7.0 μB per formula unit, has a gap that is 0.07 eV narrower."]}, "run_times": {"relaxation_and_ground_state": ["r²SCAN+rVV10 single point, 9 runs (spin-polarised): from 24 s (12 atoms, 32 k-points, light settings) to 44 s (24 atoms, 16 k-points, light settings) on 4 vCPUs (Intel Xeon), summing to 5.0 min.", "r²SCAN+rVV10 single point, 12 runs (spin-polarised, light settings): from 10 s (12 atoms, 112 k-points) to 27 s (24 atoms, 72 k-points) on 16 vCPUs (Intel Xeon), summing to 3.1 min.", "r²SCAN+rVV10 relaxation, 10 runs (spin-polarised): from 10 s (12 atoms, 32 k-points, 2 steps) to 71 s (24 atoms, 120 k-points, 3 steps) on 16 vCPUs (Intel Xeon), summing to 4.3 min.", "r²SCAN+rVV10 single point with band energies, 2 runs (24 atoms, 120 k-points, spin-polarised): 73 s (bands at 5 k-points) and 86 s (bands at 53 k-points) on 16 vCPUs (Intel Xeon).", "Together these used 3.0 vCPU-hours."]}}